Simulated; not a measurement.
{"formula": "V2O5", "space_group": "Pmmn", "property": "the gap and the moments in a hybrid functional", "method": {"name": "a hybrid functional, starting from the crystal as relaxed in r²SCAN+rVV10", "program": "dft", "settings": {"hybrid": "B3LYP"}, "run_in": "B3LYP", "as_run": ["The DFT code calculated the crystal as relaxed in r²SCAN+rVV10, with no atom moved, in B3LYP, which has 20% exact exchange at every range, with parameters fitted to molecules."], "in_general": "Bands and any moments are made self-consistent in the hybrid from the ground state's magnetic order, with atoms held and without spin–orbit coupling. The less a crystal screens, the more exact exchange it needs. In our tests against 125 nonmagnetic solids' measured gaps, HSE06 was mostly nearer where PBE0 gave under 5 eV, which averaged 0.5 too wide. PBE0 was nearer above. Beyond 6.5 eV both fell short. The DFT code gives the levels and the moments, and our own scripts find the band edges among them."}, "notes": ["The DFT code calculated the crystal as relaxed in r²SCAN+rVV10, with no atom moved, in B3LYP, which has 20% exact exchange at every range, with parameters fitted to molecules."], "values": {"band_gap_by_B3LYP_in_eV": 3.53}, "structure": {"origin_choice": 2, "cell": {"a": 3.535, "b": 11.564, "c": 4.222}, "sites": [["V", "4e", 0.25, 0.1018, 0.1118], ["O", "2a", 0.25, 0.25, 1.0064], ["O", "4e", 0.25, 0.1032, 0.4852], ["O", "4e", 0.25, 0.5687, 0.9962]], "relaxed_in": "r²SCAN+rVV10", "starting_structure": "a measured one from the Crystallography Open Database"}, "notes_on_the_results": {"notes": ["Band gap (B3LYP): 3.53 eV, indirect, from a point near k = (0.47, 0, 0.5) to Γ. The least direct gap is 3.89 eV, at the zone-boundary point k = (0, 0, 0.5). r²SCAN+rVV10's own gap is 2.05 eV, and its least direct gap is 2.37 eV. Here k is in the reciprocal axes of the conventional cell."]}, "run_times": {"this_calculation": ["B3LYP single point with band energies (14 atoms, 64 k-points, bands at 3 k-points): 97 s on 16 vCPUs (Intel Xeon)."]}}